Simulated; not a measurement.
{"formula": "AgGaTeSe", "space_group": "I2_12_12_1", "property": "Bader charges", "method": {"name": "r²SCAN+rVV10, with Bader's analysis of the density", "program": "our DFT code", "known_error": "In our tests on over 100 crystals, our DFT code's and VASP's mean charges of an element differed by 0.01 e in the median, and by about 0.3 e at most, in perchlorates, where our DFT code's match a calculation with all the electrons."}, "notes": ["A Bader charge is not an oxidation state: in a salt it's usually smaller, and in an alloy it also counts how the atoms share the space.", "Our own script averages the atoms' charges, and gives any maximum of the density on a bond between two like atoms of a non-metal or metalloid to those atoms.", "The values leave out spin–orbit coupling.", "The remaining notes are on the crystal's structure and ground state.", "r²SCAN+rVV10 puts Cu's and Ag's filled d levels too high, so such a compound's gap is typically 0.6 to 1.1 eV too narrow, and can close.", "With spin–orbit coupling a gap in r²SCAN+rVV10 is usually too narrow, so it needn't be nearer the real one than the gap without."], "values": {"mean_charges_e": {"Ag": 0.25, "Ga": 0.9, "Te": -0.42, "Se": -0.72}, "mean_basin_volumes_Å3": {"Ag": 23.9, "Ga": 16.3, "Te": 37.7, "Se": 30.9}}, "structure": {"cell": {"a": 6.056, "b": 6.284, "c": 11.436}, "sites": [["Ag", "4c", 0, 0.25, 0.1086], ["Ga", "4c", 0, 0.25, 0.6192], ["Te", "4a", 0.7381, 0, 0.25], ["Se", "4b", 0.25, 0.9623, 0]], "relaxed_in": "r²SCAN+rVV10", "starting_structure": "a calculated one from the Materials Project"}, "ground_state": {"method": "r²SCAN+rVV10", "program": "our DFT code", "energy_above_hull_meV_per_atom": 15, "magnetic_order": "none"}, "run_times": {"this_property": ["Our DFT code, r²SCAN+rVV10 single point with Bader charges (8 atoms, 180 k-points): 34 s on 4 vCPUs (AMD EPYC)."]}}